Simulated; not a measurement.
{"formula": "Ca3VBr8", "space_group": "R-3m", "property": "refractive index and optical absorption", "method": {"name": "r²SCAN+U+rVV10 by independent particles, moved to HSE06's gap, without excitons, local fields, phonons or spin–orbit coupling", "program": "dft", "known_error": "We have no test on magnets, and in our tests on 54 other crystals with direct gaps over 1.2 eV, it missed the refractive index measured below the gap by 3% on average."}, "notes": ["In a magnet one shift for all transitions is crude, and those within an ion's own shell, which colour many such crystals, are missing. Local fields would lower the index and the absorption most for light polarised perpendicular to its layers. In our tests on four layered semiconductors, that index less the one within the layers was 0.2 to 0.6 too high, so a large birefringence may be half the real one, and a small one many times too small or of the wrong sign.", "The onsets share the error of HSE06's gap. In our tests on 44 magnetic insulators of 3d metals, HSE06 missed the measured gap, mostly an edge of absorption, by 0.7 eV on average, and was usually too wide.", "The remaining notes are on the crystal's structure and ground state.", "In our tests on five chlorides and bromides, the gap in r²SCAN with a U was up to 1.5 eV too narrow.", "r²SCAN+U+rVV10 can choose the wrong magnetic order, or give one to a crystal that really has none."], "caution": "Some of these results are doubtful; see the notes after them.", "structure": {"cell": {"a": 8.222, "c": 18.825}, "sites": [["Ca", "9d", 0.5, 0, 0.5], ["V", "3b", 0, 0, 0.5], ["Br", "6c", 0, 0, 0.2508], ["Br", "18h", 0.1557, 0.8443, 0.5814]], "relaxed_in": "r²SCAN+U+rVV10 (U = 1 eV on V)", "starting_structure": "a calculated one from the Alexandria database"}, "values": {"refractive_index_at_long_wavelengths": 1.8, "electronic_permittivity": 3.22, "refractive_index_at_589_nm": 1.83, "refractive_index_at_589_nm_by_polarisation": {"across c": 1.84, "along c": 1.8}, "birefringence_at_long_wavelengths": 0.034, "birefringence_at_589_nm": 0.037, "abbe_number": 36, "onset_of_direct_absorption_at_1_per_μm_eV": 5.07, "onset_above_band_gap_eV": 0.9, "onset_of_direct_absorption_at_10_per_μm_eV": 6.08, "direct_absorption_at_589_nm_per_μm": 0, "efficiency_of_an_ideal_solar_cell_0.5_μm_thick_by_direct_absorption_percent": 0.0}, "ground_state": {"method": "r²SCAN+U+rVV10", "program": "dft", "energy_above_hull_meV_per_atom": 17, "magnetic_order": "antiferromagnetic", "kind_of_order_is_decided_in_this_method": false}, "notes_on_the_results": {"notes": ["Every transition is moved up by 1.04 eV, which makes the least direct gap 4.17 eV, as in HSE06. That is also its band gap.", "The transition across r²SCAN+U+rVV10's least direct gap is forbidden or nearly so: its Kane energy 2|p|²/m is under 0.01 eV. The first transition at that point whose mean Kane energy is 1 eV or more lies 2.65 eV higher.", "Direct absorption that is under 1 per μm, but can still matter in a thick piece, begins at the least direct gap of 4.17 eV.", "Some polarisation reaches 1 per μm at 5.01 eV, and at 5.78 eV all of them do, a spread of 0.77 eV. By axis, it is first reached at 5.03 eV across c and 5.78 eV along c. In between, the strongest absorption falls back to 1.7 per μm, at 5.50 eV.", "Up to 11 eV, the mean ε₂, smoothed by 0.1 eV, has peaks of 4.9 at 7.2 eV and 5.7 at 9.0 eV.", "The order of its spins splits polarisations that the given structure makes alike, so the spread of the onsets is unsure, and the birefringence may owe something to that order.", "The remaining notes are on the crystal's structure and ground state.", "The magnetic order is undecided, since the lowest states are too close to rank with confidence. The spins lie 7.9 Å or more apart and hardly couple, so they would be paramagnetic at all but the lowest temperatures.", "The gap depends on the order: in r²SCAN+U+rVV10 and on the same k-points, another state, with a net moment of 3.0 μB per formula unit, has a gap that is 0.10 eV narrower."]}, "run_times": {"this_property": ["HSE06 single point with band energies (24 atoms, 8 k-points, bands at 4 k-points, spin-polarised): 53 s on 32 vCPUs (Intel Xeon).", "r²SCAN+U+rVV10 single point with independent-particle optics (24 atoms, 64 k-points, 267 bands, k·p interpolation between the k-points, spin-polarised): 4.3 min on 16 vCPUs (Intel Xeon).", "r²SCAN+U+rVV10 single point with independent-particle optics (24 atoms, 64 k-points, 1 k-point for the optics, 93 empty bands, spin-polarised): 90 s on 16 vCPUs (Intel Xeon).", "Together these used 2.0 vCPU-hours."]}}